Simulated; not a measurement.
{"formula": "CsPd2Hg", "space_group": "R-3m", "property": "electric field gradients and quadrupole couplings", "method": {"name": "r²SCAN", "program": "our DFT code", "known_error": "These runs use's own PAW data, which differ from the ground state's."}, "notes": ["The gradients are for atoms at rest. Vzz is the tensor's principal value of largest size. A coupling is the size of eQVzz/h, for the isotope's tabulated quadrupole moment Q (Stone, IAEA, INDC(NDS)-0833, 2021).", "Spin–orbit coupling is left out, which can move the gradients at and beside Hg. In our tests it moved some heavy elements' by next to nothing, and Bi's in Bi₂Se₃ by over half.", "We haven't compared a gradient at Hg with measurement, so the known error doesn't cover it."], "caution": "Some of these results are doubtful; see the notes after them.", "values": {"sites": {"Cs": {"Vzz_1e21_V_per_m2": -12.0, "asymmetry": 0.0, "isotope": "133Cs", "quadrupole_coupling_size_MHz": 0.997, "highest_NQR_line_MHz": 0.214}, "Pd": {"Vzz_1e21_V_per_m2": 3.92, "asymmetry": 0.0, "isotope": "105Pd", "quadrupole_coupling_size_MHz": 62.6, "highest_NQR_line_MHz": 18.8}, "Hg": {"Vzz_1e21_V_per_m2": 50.0, "asymmetry": 0.0, "Vzz_axis": "along c", "isotope": "201Hg", "quadrupole_coupling_size_MHz": 468, "highest_NQR_line_MHz": 234}}}, "structure": {"cell": {"a": 4.714, "c": 18.668}, "sites": [["Cs", "3a", 0, 0, 0], ["Pd", "6c", 0, 0, 0.1753], ["Hg", "3b", 0, 0, 0.5]], "relaxed_in": "r²SCAN", "starting_structure": "a calculated one from the Alexandria database"}, "ground_state": {"method": "r²SCAN", "program": "our DFT code", "energy_above_hull_meV_per_atom": 0, "magnetic_order": "none"}, "notes_on_the_results": {"notes": ["The gradient at Pd is what is left of large parts that cancel. In our repeats of gradients over 0.3 × 10²¹ V/m² that passed our other checks, our DFT code's and VASP's sizes differed by over a quarter at 3 of 36 sites of Pd.", "At Cs and Pd, a coarser mesh of k-points may change the gradient by up to a quarter, or by 0.04 × 10²¹ V/m² where it is small."]}, "run_times": {"this_property": ["Our DFT code, r²SCAN single point with electric field gradients (4 atoms, 8,640 k-points): 2.7 min on 4 vCPUs (Intel Xeon).", "Our DFT code, r²SCAN single point with electric field gradients on a coarser k-mesh as a check (4 atoms, 4,000 k-points): 47 s on 4 vCPUs (Intel Xeon).", "Together these used 14 vCPU-minutes."]}}